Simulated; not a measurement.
{"formula": "Sr2HfGeO6", "space_group": "P4/mmm", "property": "orbital make-up of the electronic states", "method": {"name": "r²SCAN, with Löwdin's projections of the states", "program": "our DFT code", "known_error": "In our tests on 61 crystals, our DFT code and VASP agreed within 0.05 eV on a centre and 1 point on a share nine times in ten, but another choice of orbitals often changes a share by 10 to 60% of itself, and typically moves a centre by 0.1 eV, or by 0.3 for an early metal's d and 0.7 for a metal's p."}, "notes": ["Our DFT code projects the states on free atoms' orbitals, made orthogonal by Löwdin's method, and our own script averages over energy, so counts and shares are approximate.", "A shell's centre is the mean energy of the middle 80% of its filled states, over all its element's atoms, and its marks are the means around their 10% and 90% points. Its count includes its share of the bonds, so a formally empty shell has one too.", "What a shell has below the lowest energy that is counted, as in the 2s bands of N, O and F, is left out, so its count can be short.", "Energies are from the valence-band top, and states are counted down to −12 eV, or −17 for Ge 4s. A shell may have gaps between its marks, so its centre is a mean and needn't be a level. Weight in a distant band can pull a mark far out, and the centre too.", "The shares of the highest filled and the lowest empty state are means over any states that are degenerate with them. Those within 0.3 eV can differ, since a flatter band nearby can outweigh that state.", "The rest of the states lies in shells that aren't named, such as most elements' outer s, or in no orbital, as between the atoms. Most metals' empty p shells aren't projected on, so their neighbours' counts and shares take in part of that weight.", "The empty d shell of Sr is projected on for the shares, and not for the counts.", "The d shell of Sr is wide enough to take in part of the neighbours' states, so its weight in the filled states can be too high.", "These states are calculated without spin–orbit coupling, which would split Hf 5d.", "The remaining notes are on the crystal's structure and ground state.", "The gap in r²SCAN is typically 20 to 30% too narrow, by our tests."], "values": {"filled_shells": {"Hf 5d": {"electrons_per_atom": 1.8, "centre_eV": -3.35, "lower_mark_eV": -4.6, "upper_mark_eV": -1.9}, "Ge 4s": {"electrons_per_atom": 0.6, "centre_eV": -7.68, "lower_mark_eV": -8.9, "upper_mark_eV": -5.7}, "Ge 4p": {"electrons_per_atom": 1.0, "centre_eV": -4.49, "lower_mark_eV": -6.1, "upper_mark_eV": -2.4}, "O 2p": {"electrons_per_atom": 5.1, "centre_eV": -2.14, "lower_mark_eV": -4.8, "upper_mark_eV": -0.6}}, "shares_within_0.3_eV_of_the_valence_band_top_percent": {"O 2p": 97, "Sr 4d": 2, "the rest": 1}, "shares_within_0.3_eV_of_the_conduction_band_bottom_percent": {"Ge 4s": 47, "O 2p": 19, "Hf 5d": 8, "Ge 4p": 1, "the rest": 25}, "shares_of_the_highest_filled_state_percent": {"O 2p": 99, "the rest": 1}, "shares_of_the_lowest_empty_state_percent": {"Ge 4s": 47, "O 2p": 17, "Hf 5d": 8, "the rest": 27}}, "structure": {"cell": {"a": 4.02, "c": 7.783}, "sites": [["Sr", "2g", 0, 0, 0.2667], ["Hf", "1c", 0.5, 0.5, 0], ["Ge", "1d", 0.5, 0.5, 0.5], ["O", "2e", 0, 0.5, 0.5], ["O", "2f", 0, 0.5, 0], ["O", "2h", 0.5, 0.5, 0.267]], "relaxed_in": "r²SCAN", "starting_structure": "a calculated one from the Alexandria database"}, "ground_state": {"method": "r²SCAN", "program": "our DFT code", "energy_above_hull_meV_per_atom": 69, "magnetic_order": "none"}, "run_times": {"this_property": ["Our DFT code, r²SCAN single point with density of states, 2 runs (10 atoms, 144 k-points, 1,372-point k-mesh for the density of states): 10 to 12 s each on 16 vCPUs (AMD EPYC).", "Of these, the runs added for the analysis of the shells (methods run: r²SCAN) used 3.2 vCPU-minutes.", "Of these, the runs added for the analysis of the band edges (methods run: r²SCAN) used 2.7 vCPU-minutes.", "A calculation may also rest on runs that weren't added for it."]}}